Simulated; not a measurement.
{"formula": "La2Pd15Ag2", "space_group": "R-3m", "property": "optical response and colour of a metal", "method": {"name": "r²SCAN", "program": "dft", "known_error": "In our tests on 21 metals, its reflectance near 633 nm missed the measured one by 4 percentage points in the median, but by 19 to 28 in copper, TiN and AuAl₂, and in an earlier test by 38 in VN."}, "notes": ["The spectrum is that of independent particles, without local fields or spin–orbit coupling. The free electrons' damping isn't calculated, but taken as 0.1 eV. The transitions between bands are smeared by 0.1 eV, and their lifetimes, which would smooth peaks and dips, are left out.", "A reflectance is a flat surface's at normal incidence, and the colour is that of its mirror reflection in daylight. They and ε are means over polarisations. The film is free-standing and has that mean ε, and the sunlight is AM1.5G. The sphere is far smaller than the wavelength, and a value for a range is a mean over photon energy.", "r²SCAN misplaces the f levels of La, so the transitions from or to them are unreliable.", "The lowest plasmon is taken as the first energy at which ε₁ rises through zero with an ε₂ under 2, or under 5 if that zero is sharp. The strongest peak of energy loss can lie far higher. Over 8 eV ε₁ often grazes zero, so the plasmon can be many eV wide, and another zero could have counted. Its energy hasn't been tested against measurement."], "structure": {"cell": {"a": 9.153, "c": 13.63}, "sites": [["La", "6c", 0, 0, 0.3416], ["Pd", "9d", 0.5, 0, 0.5], ["Pd", "18f", 0.307, 0, 0], ["Pd", "18h", 0.1648, 0.8352, 0.4891], ["Ag", "6c", 0, 0, 0.0978]], "relaxed_in": "r²SCAN", "starting_structure": "a calculated one from the Alexandria database"}, "values": {"unscreened_plasma_energy_of_free_electrons_eV": 3.14, "polarisation_of_plasmon_and_onset": "none, as they are those of the mean ε", "lowest_plasmon_eV": 8.31, "interband_onset_eV": null, "reflectance_percent": {"450 nm": 55, "550 nm": 55, "633 nm": 55, "650 nm": 56}, "permittivity_at_633_nm": {"ε1": -2.9, "ε2": 18}, "interband_ε2": {"0.5 eV": 80, "0.75 eV": 53, "1 eV": 40, "1.25 eV": 29, "1.5 eV": 23, "2 eV": 18, "3 eV": 13, "5 eV": 5.7}, "plasmonic_quality_−ε1/ε2_at_633_nm": 0.16, "colour_CIELAB": {"L*": 79, "a*": 0, "b*": 0, "C*": 1}, "sunlight_absorbed_by_an_opaque_piece_percent": 38, "daylight_through_a_10_nm_film_percent": 25, "width_of_hyperbolic_range_eV": 0.0, "absorption_of_a_small_sphere_in_water_um2_per_um3": {"400 to 700 nm": 16, "700 to 1350 nm": 5.4}, "mean_interband_ε2_from_800_to_2500_nm": 42}, "ground_state": {"method": "r²SCAN", "program": "dft", "energy_above_hull_meV_per_atom": 15, "magnetic_order": "none"}, "notes_on_the_results": {"notes": ["With the transitions between bands, the lowest plasmon lies at 8.31 eV, where the mean ε₁ rises through zero and ε₂, with the free electrons' part, is 1.3.", "The mean ε₂ of the transitions between bands is already over 1 at 0.3 eV, the lowest energy that is looked at, so no onset is given. A clear window, in which it stays under 1 just above the plasmon, is looked for only where the plasmon lies under 5 eV.", "At 633 nm, by axis, ε is −0.02 + 17i across c and −8.7 + 21i along c. Depending on the polarisation, it reflects 51% across c and 64% along c, a contrast of 12 points by the unrounded values.", "The absorption of a small sphere of it in water has no strong, clear peak between 0.5 and 5 eV, but rises to 92 μm² per μm³ by 5 eV. The sphere's plasmon needs ε₁ near −3.5 and a small ε₂.", "From 1.97 eV to 2.53 eV, ε₁ is negative for one polarisation and positive for another. But to count as hyperbolic it has to be larger in size than ε₂ in both, and no such range is 0.05 eV wide. Within that stretch it comes nearest at 2.12 eV, where ε is 0.98 + 18i across c and −9.4 + 19i along c."]}, "run_times": {"this_property": ["r²SCAN single point with independent-particle optics (19 atoms, 200 k-points, 363 bands, k·p interpolation between the k-points): 15 min on 4 vCPUs (Intel Xeon)."]}}